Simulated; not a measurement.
{"property": "adsorption energy", "adsorbate": "HNEt2", "adsorbate_name": "diethylamine", "adsorbate_formula": "C4H11N", "surface": "bare NiAl(110)", "series": ["Adsorption of the secondary amines on bare NiAl(110), changing the alkyl groups", "Adsorption of HNEt2 on bare silicides and aluminides, changing the compound"], "definition": "The energy of the slab with one adsorbate, less those of the relaxed clean slab and the free adsorbate, so that a negative one means binding. It has no zero-point, thermal or spin–orbit term.", "method": "Plane-wave PAW DFT, with a dipole correction and Gaussian smearing of 0.2 eV, extrapolated to none. r²SCAN+rVV10 relaxed the slabs at a cutoff of 570 eV with a shifted 2×2 mesh, and their energies are single points with a Γ-centred 3×3 mesh. rev-vdW-DF2 and vdW-DF2 each relaxed the lowest structure and its references again, with no search of its own (so a looser form may be lower in it) and with the slab scaled to its own lattice, at 510 eV (570 for vdW-DF2). The free adsorbate is in a box, at Γ with 0.01 eV of smearing, relaxed from a conformer that the learned potential OrbMol chose. The DFT code's cutoffs are the middle of a smooth edge, and its single points have its search for lower electronic states. The slab's runs have no spin.", "slab": "The slab was cut from the bulk crystal, with 4 atomic layers. The lowest 2 are held at the bulk's places. Its cell has 32 Ni and 32 Al, and one adsorbate on one side, which is 1.08 per nm².", "search": "The learned potential PET-MAD with D3 and another learned potential proposed poses from 240 starts and 48 further moves. DFT took a few steps in 10 trials, and went on to relax 5. The search was for the whole molecule, and didn't look for its reactions, whose products may lie much lower. Starts were put in contact, so a barrier may lie between the gas and a structure here.", "known_errors": "Against 16 measured energies of NH₃ and small organic molecules on Cu, Ag, Au and Pt, r²SCAN+rVV10 failed our check. It missed them by 0.22 eV on average (31% of their mean), always binding too strongly, and changes between like cases by 0.22 eV (42%). The other methods' errors in the energies were 11% in rev-vdW-DF2, 34% in vdW-DF2 and 55% in RPBE (4 cases). Against the RPA on its own structures, on Cu, Ru, Mo and TiN, r²SCAN+rVV10 bound molecules more strongly by 0.42 eV on average (44%, in 38 cases), and atoms and radicals by 0.45 eV (12%, in 17). rev-vdW-DF2 did so by 21% and 13%. In 70 random cases, two searches that were at least as thorough as this one differed by over 0.05 eV in five (by up to 1.2 eV, or about 50%), and in a sixth only one of them found a minimum with the molecule whole. So a lower structure is missed in a few per cent or more. In 25 cases, 1.3 to 2 times the area moved the energy by 0.02 eV on average (1%), and 0.19 at most. On ten metallic faces two more held layers moved CO's and O's energies by 0.06 eV on average (2%), and by 0.13 at most.", "adsorption_energy_eV": {"r²SCAN+rVV10": -1.22, "rev-vdW-DF2": -1.13, "vdW-DF2": -0.81}, "agreement": "The 3 functionals agree on the sign. They span 0.41 eV, or 34% of r²SCAN+rVV10's value.", "log10_of_the_desorption_rate_per_s": {"about": "Only an estimate, which takes the binding energy for the barrier. Its prefactor of 1e16 per second is assumed, and could be off by two or three powers of ten. Each 0.1 eV of error in the energy is about another, and r²SCAN+rVV10 mostly binds too strongly, so the true rate is probably higher, and may lie outside the range. A reaction may come first.", "150 °C": {"r²SCAN+rVV10": 1, "range_over_the_functionals": [1, 6]}, "300 °C": {"r²SCAN+rVV10": 5, "range_over_the_functionals": [5, 9]}}, "in_r²SCAN+rVV10": {"geometry": {"about": "A bond here is a distance within 0.4 Å of the sum of two covalent radii, or 0.3 Å with H.", "binding": "Its N is bonded to 1 Al of the surface.", "bonds_to_the_surface": {"adsorbate N (which had bonds to 2 C and 1 H) to surface Al": {"ang": [2.11], "bond_index_ICOBI": [0.41]}}, "height_of_its_lowest_N_over_the_outermost_Al_and_Ni_ang": 2.44, "its_most_changed_bonds_free_and_adsorbed_ang": {"C–N": [[1.455, 1.493], [1.455, 1.484]], "C–H": [[1.105, 1.091], [1.105, 1.096], [1.09, 1.093], [1.093, 1.091]]}, "angles_free_and_adsorbed_deg": {"at its bonded N": [[109.0, 109.0, 113.2], [106.2, 106.9, 114.1]]}, "largest_move_in_the_slab_but_for_H_ang": {"Al": 0.25}, "shortest_distance_to_its_periodic_images_ang": 5.61}, "parts_of_the_energy_eV": {"straining_the_slab": 0.14, "straining_the_adsorbate": 0.16, "between_its_periodic_images_without_the_slab": 0.0, "joining_the_two_in_those_shapes": -1.52}, "rVV10's_term_within_the_whole_eV": -0.39, "bader_charges_e": {"net_on_the_adsorbate's_atoms": -0.1, "at_its_closest_bonds_before_and_after": {"adsorbate N (which had bonds to 2 C and 1 H)": [-1.04, -1.23], "surface Al": [1.51, 1.81]}}, "dipole_of_the_free_adsorbate_debye": 0.85, "work_function_clean_and_covered_eV": [4.87, 3.54], "other_relaxed_structures": [{"binding": "Its N is bonded to 1 Al of the surface.", "closest_bonds": ["adsorbate N (which had bonds to 2 C and 1 H) to surface Al, 2.12 Å"], "energy_from_the_same_zero_eV": -1.19}, {"binding": "Its N is bonded to 1 Al of the surface.", "closest_bonds": ["adsorbate N (which had bonds to 2 C and 1 H) to surface Al, 2.13 Å"], "energy_from_the_same_zero_eV": -1.16}, {"binding": "No atom of it is within bonding distance of the surface, and it has no ordinary hydrogen bond.", "energy_from_the_same_zero_eV": -0.55}], "structure": {"about": "In Å, from the slab's nearest atom, with z along the outward normal.", "cell_ang": [[11.43, 0.0, 0.0], [-5.715, 8.082, 0.0], [0.0, 0.0, 27.0]], "adsorbate": ["C -0.51 -1.50 4.14", "C -0.88 -1.00 2.76", "N 0.19 -0.22 2.09", "C 0.61 1.00 2.84", "C -0.56 1.91 3.18", "H 0.41 -2.10 4.10", "H -0.36 -0.69 4.85", "H -1.30 -2.14 4.53", "H -1.10 -1.85 2.09", "H -1.78 -0.39 2.78", "H 1.01 -0.84 2.05", "H 1.31 1.53 2.19", "H 1.15 0.71 3.75", "H -0.18 2.86 3.55", "H -1.16 2.11 2.29", "H -1.21 1.48 3.95"], "nearest_atoms_of_the_slab": ["Al 0.00 0.00 0.00", "Ni -1.42 -2.03 -0.47", "Ni 1.45 2.01 -0.46", "Ni -1.41 2.01 -0.45", "Ni 1.46 -2.03 -0.47", "Al 2.89 -0.01 -0.29", "Al -2.85 0.00 -0.29", "Al 0.02 4.03 -0.27", "Al 0.02 -4.04 -0.26", "Al -2.84 4.04 -0.26", "Al -2.84 -4.05 -0.27"]}}, "as_the_other_functionals_relaxed_it": {"rev-vdW-DF2": {"lattice_longer_by_percent": 0.8, "bond_from_its_N_to_Al_ang": 2.13}, "vdW-DF2": {"lattice_longer_by_percent": 2.8, "bond_from_its_N_to_Al_ang": 2.2}}, "orbital_levels_from_the_vacuum_eV": {"about": "An empty level within 1.2 eV of the vacuum is left out.", "r²SCAN+rVV10": {"free_adsorbate": {"highest_filled": -5.28}}}, "runs_below": "They are those on the slab with its adsorbate, and any that ran out of memory. The references' had like inputs, and are left out with their warnings. The first steps were stopped after six on purpose, which the DFT code can call a failure.", "run_times": ["relaxations with a learned potential, and not DFT (80 atoms): 31 s on one shared H100.", "search for poses with the learned potential PET-MAD-S 1.6.0 and D3 (80 atoms): 1,010 s on 16 vCPUs (AMD EPYC).", "r²SCAN+rVV10 first steps from several poses in the DFT code, 3 runs (80 atoms): 344 to 629 s each on 8 vCPUs (AMD EPYC).", "r²SCAN+rVV10 relaxation, 5 runs (80 atoms): 40 to 115 s each on 8 vCPUs (AMD EPYC, Intel Xeon).", "r²SCAN+rVV10 single point, 5 runs (80 atoms): 275 to 462 s each on 8 vCPUs (AMD EPYC, Intel Xeon).", "rev-vdW-DF2 relaxation (80 atoms): 184 s on 8 vCPUs (AMD EPYC).", "rev-vdW-DF2 single point (80 atoms): 150 s on 8 vCPUs (Intel Xeon).", "vdW-DF2 relaxation (80 atoms): 454 s on 8 vCPUs (AMD EPYC).", "vdW-DF2 single point (80 atoms): 65 s on 8 vCPUs (AMD EPYC)."]}